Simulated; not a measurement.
{"formula": "EuNbF6", "space_group": "R-3m", "property": "refractive index and optical absorption", "method": {"name": "r²SCAN by independent particles, moved to HSE06's gap, without excitons, local fields, phonons or spin–orbit coupling", "program": "dft", "known_error": "Our tests don't cover a spectrum that fails its checks."}, "notes": ["The remaining notes are on the crystal's structure and ground state.", "r²SCAN can make the volume of a compound of divalent Eu 5% too small.", "r²SCAN puts europium's filled 4f states too high, so the real gap may be much wider than r²SCAN's.", "r²SCAN can choose the wrong magnetic order, or give one to a crystal that really has none."], "caution": "Some of these results are doubtful; see the notes after them.", "values": {"refractive_index_at_589_nm": null, "onset_of_direct_absorption_at_1_per_μm_eV": null}, "structure": {"cell": {"a": 6.3, "c": 14.579}, "sites": [["Eu", "3a", 0, 0, 0], ["Nb", "3b", 0, 0, 0.5], ["F", "18h", 0.1544, 0.8456, 0.5739]], "relaxed_in": "r²SCAN", "starting_structure": "a calculated one, made by putting other elements into a structure from the Materials Project or the Crystallography Open Database and relaxing it with the learned potential PET-OMat"}, "ground_state": {"method": "r²SCAN", "program": "dft", "energy_above_hull_meV_per_atom": 75, "magnetic_order": "ferromagnetic"}, "notes_on_the_results": {"notes": ["The unshifted direct gap is under 0.15 eV. The dipoles grow as one over that gap, and a shift doesn't shrink them, so the absorption near the edge can be far too high. So none of the figures in these notes is given as a value.", "Optical spectrum by independent particles, in the DFT code with r²SCAN, without excitons, local fields, phonons or spin–orbit coupling. Every transition is moved up by 1.02 eV, which makes the least direct gap 1.16 eV, as in HSE06. That is also its band gap, to within 0.02 eV.", "The transition across r²SCAN's least direct gap, at Γ, is weak: its Kane energy 2|p|²/m is 0.04 eV, as a mean over polarisations (0.03 across c and 0.06 along c). Both ends of the gap are degenerate there, and the Kane energy is for one state at one end, summed over those at the other. If their numbers differ, that one state is at the end with fewer. No transition at that point up to 3.0 eV higher has a mean Kane energy of 1 eV. But absorption is strong just above that gap, from transitions at other k-points, so this one doesn't describe the edge, which is given no Kane energy.", "Averaged over polarisations, absorption reaches 1 per μm (10⁴ cm⁻¹) at 1.16 eV, which is 0.01 eV above the band gap of 1.15 eV, and 10 per μm at 1.24 eV. At 589 nm (2.10 eV) it is under 0.01 per μm.", "Up to 8 eV, the mean ε₂, smoothed by 0.1 eV, has peaks of 15 at 1.4 eV and 0.83 at 5.3 eV.", "With the ions held, the mean permittivity is 4.47 in the static limit, for a long-wave index of 2.11 and a birefringence of 0.033. At 589 nm the mean refractive index is 0.35 (0.24 across c and 0.49 along c), with a birefringence of 0.257. That photon's energy lies above the direct gap, so the index there is the real part of a complex one, and can change fast with the wavelength. The mean index rises by 0.7175 from 656 to 486 nm, for an Abbe number of -0.9, which doesn't count, since the crystal absorbs at or near those wavelengths.", "Sunlight (AM1.5G) offers 42.3 mA/cm² above the band gap of 1.15 eV, of which a film 500 nm thick on a mirror, with no reflection at its front, absorbs 28.8. With only the radiative loss of a perfect absorber with that gap, the film's efficiency would be 22.5%.", "The shift exceeds the gap that it corrects, so the strength of the absorption near the edge is uncertain. In a magnet one shift for all transitions is crude, and those within an ion's own shell, which colour many such crystals, are missing. r²SCAN misplaces the f levels of Eu, so the transitions from or to them are unreliable.", "The remaining notes are on the crystal's structure and ground state.", "The crystal's relaxation began in space group Fm-3m with 8 atoms in the primitive cell, and didn't keep that symmetry."]}, "run_times": {"this_property": ["HSE06 single point with band energies (8 atoms, 50 k-points, bands at 2 k-points, spin-polarised): 30 s on 16 vCPUs (Intel Xeon).", "r²SCAN single point with independent-particle optics (8 atoms, 8×8×8 k-mesh, 90 bands, k·p interpolation between the k-points, spin-polarised): 2.5 min on 4 vCPUs (Intel Xeon).", "r²SCAN single point with independent-particle optics (8 atoms, 8×8×8 k-mesh, 1 k-point for the optics, 28 empty bands, spin-polarised): 2.1 min on 4 vCPUs (Intel Xeon).", "Together these used 27 vCPU-minutes."]}}